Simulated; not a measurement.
{"material": "MoN on CdTe(110)", "family": "semiconductors under one contact", "design": {"semiconductor": "CdTe", "face": "(110)", "contact": "MoN"}, "name": "MoN on CdTe(110)", "semiconductor": "CdTe", "semiconductor_face": "(110)", "contact": "MoN", "contact_structure": "rock salt", "contact_space_group": "Fm-3m", "spin": "none, so any magnetic order is left out", "terminating_element": null, "segregated_element": null, "method": "Periodic cells of alternating semiconductor and contact, each with two interfaces and its own orientation of the contact, which takes the strain. The learned potential PET-MAD chose each cell's endings and arrangement. Our DFT code then relaxed all but the semiconductor's middle in r²SCAN (PAW, 480 eV). A barrier joins r²SCAN's Fermi level to the bulk's HSE06 band edges through the electrostatic potential in that middle, with spin–orbit coupling in the valence edge. It and the interface energy are means of the cell's two interfaces. The interface energy is against the bulk semiconductor and a bulk supercell of the strained contact that is free to distort, at the chemical potentials given, which are in the middle of any range that is left free, and against the pure element for any added atoms. That supercell has the area in which the cell was searched, and is at least 8 Å thick. The interface energy with no reservoir has each cell at the potentials that favour it least, of those that the two crystals allow. A relaxation has settled once its forces are under 0.12 eV/Å and the next step promises under 0.03 eV, or once they are under 0.35 eV/Å and two steps have gained under 0.03 eV.", "check_against_measurements": {"summary": "The calculated electron barriers were compared with 84 published values, for cleanly laid metals and a few silicides on 16 semiconductors, and their difference between two semiconductors under one contact was 0.42 eV off (root mean square), or 0.38 eV without two partly finished cases. Diamond, SiC, GaN and ZnO were then set aside, as their barriers had been 0.6 to 1.2 eV off in separate checks of changing the contact, and on the other eleven it was 0.30 eV off, against 0.58 eV for predicting none, with barriers that were 0.16 eV too low on average, and nearly 0.4 eV on ZnS, ZnTe and CdTe. The difference between two contacts on one III–V crystal was worse than predicting none, and so was that between two nitrides or other such compounds on Si or Ge. On Ge, counting a later comparison, six of the seven contacts that were calculated under 0.35 eV measure 0.49 to 0.60. The ordered alloys, InAs, GaSb, AlSb, AlP, BP, BAs, BeTe, CdSe, the polar faces of CdS, compound contacts on any of these but Si and Ge, hole barriers, interface energies and the effect of changing the face are unchecked.", "properties": {"electron barrier": {"bar": "missed, with an error in a change of 0.42 eV, against a bar of 0.40 and 1.50 for predicting no change, once two partly finished cases are counted", "least_change_taken_as_resolved": "0.45 eV"}}, "failed": {"a barrier's change between two contacts on one III–V crystal": "an error in a change of 0.22 eV, against a bar of 0.40 and 0.17 for predicting no change", "a barrier's change between two nitrides or other such compounds on Si or Ge": "an error in a change of 0.36 eV, against a bar of 0.40 and 0.26 for predicting no change"}}, "notes": ["every interface is clean and at 0 K; the search lets the outer 3 to 4 Å of each crystal mix, which for a reactive metal can take up most or all of the contact, as that may be only 11 Å thick", "the search is short and can miss the lowest arrangement, and the barriers have no image lowering or band bending", "the k-mesh is shifted to leave out the zone's centre, so states at a band's very edge aren't sampled; a negative barrier means that the Fermi level lies in the band, and its size is rough", "VASP supplied the band edges' small steps from the k-mesh to the true extrema, and the spin–orbit shift"], "caution": "Some of these results are doubtful; see the notes after them.", "electron_barrier_eV": 0.52, "hole_barrier_eV": 0.72, "hse06_band_gap_eV": 1.24, "interface_energy_J_per_m2": 0.6, "interface_energy_with_no_reservoir_J_per_m2": 0.73, "values_are": "means over the cells", "cells_without_a_result": 0, "barrier_standard_error_eV": 0.17, "barrier_standard_error_is": "from the difference between a cell's two interfaces", "chemical_potentials_against_the_elements_eV": {"Cd": -0.57, "Te": -0.57, "Mo": -0.08, "N": -0.08}, "cells": [{"contact_face": "(111)", "contact_strains_percent": [4.6, -1.9], "area_angstrom2": 91.3, "formula": "Cd33Mo55N66Te34", "electron_barrier_eV": 0.67, "hole_barrier_eV": 0.58, "interface_energy_J_per_m2": 0.6, "rough_electron_barriers_at_the_semiconductors_upper_and_lower_faces_from_the_field_in_its_middle_eV": [1.0, 0.33], "k_mesh": [4, 2, 1], "largest_force_eV_per_angstrom": 0.114, "relaxation_settled": true, "thickest_mixed_layer_angstrom": 0.0, "contact_atoms": 121, "contact_atoms_over_3.6_angstrom_from_the_semiconductors": 105, "structure_from_the_learned_potential": {"lattice_angstrom": [[4.639, 6.561, 0.0], [-9.278, 6.561, 0.0], [4.638, -2.945, 42.19]], "species": ["N", "N", "N", "N", "N", "N", "N", "N", "N", "N", "N", "Mo", "Mo", "Mo", "Mo", "Mo", "Mo", "Mo", "Mo", "Mo", "Mo", "N", "N", "N", "N", "N", "N", "N", "N", "N", "N", "N", "Mo", "Cd", "Te", "Te", "Te", "Te", "Cd", "Cd", "Cd", "Te", "Te", "Te", "Cd", "Cd", "Cd", "Te", "Te", "Te", "Cd", "Cd", "Cd", "Te", "Te", "Te", "Cd", "Cd", "Cd", "Te", "Te", "Te", "Cd", "Cd", "Cd", "Te", "Te", "Te", "Cd", "Cd", "Cd", "Te", "Te", "Te", "Cd", "Cd", "Cd", "Te", "Te", "Te", "Cd", "Cd", "Cd", "Te", "Te", "Te", "Cd", "Cd", "Cd", "Cd", "Cd", "Cd", "Te", "Te", "Te", "Te", "Te", "Te", "Cd", "Cd", "Mo", "Mo", "Mo", "N", "N", "N", "N", "N", "N", "N", "N", "N", "N", "N", "Mo", "Mo", "Mo", "Mo", "Mo", "Mo", "Mo", "Mo", "N", "N", "N", "N", "N", "N", "N", "N", "N", "N", "N", "Mo", "Mo", "Mo", "Mo", "Mo", "Mo", "Mo", "Mo", "Mo", "Mo", "Mo", "N", "N", "N", "N", "N", "N", "N", "N", "N", "N", "N", "Mo", "Mo", "Mo", "Mo", "Mo", "Mo", "Mo", "Mo", "Mo", "Mo", "Mo", "N", "N", "N", "N", "N", "N", "N", "N", "N", "N", "N", "Mo", "Mo", "Mo", "Mo", "Mo", "Mo", "Mo", "Mo", "Mo", "Mo", "Mo"], "cartesian_positions_angstrom": [[-0.157, 3.677, -16.239], [-2.138, 5.965, -16.197], [0.904, 6.429, -16.309], [-0.858, 0.168, -16.294], [-5.442, 5.171, -16.162], [-4.357, 7.956, -16.281], [-6.27, 10.376, -16.232], [-1.299, 8.682, -16.296], [-3.496, 11.062, -16.316], [-3.207, 2.802, -15.988], [-7.237, 7.534, -16.219], [-3.552, 4.84, -15.058], [1.443, 3.109, -14.943], [-1.349, 2.509, -14.879], [-8.756, 7.08, -14.756], [2.309, 6.438, -14.768], [-2.721, 7.919, -14.833], [-0.05, 8.667, -14.6], [-6.78, 4.566, -14.675], [-5.615, 7.438, -14.648], [-4.8, 10.542, -14.706], [-1.89, 4.305, -13.933], [-4.006, 6.562, -14.041], [1.054, 4.909, -13.93], [1.729, 7.914, -13.841], [-5.065, 3.72, -13.882], [-5.312, 12.088, -13.883], [-5.986, 9.075, -13.926], [-3.172, 9.552, -14.001], [-6.973, 6.188, -13.847], [0.203, 2.07, -13.58], [-1.12, 7.233, -13.706], [-0.624, 5.447, -13.359], [0.514, 2.511, -11.445], [-0.865, 4.883, -10.819], [-2.249, 8.576, -9.554], [-2.228, 1.667, -9.454], [-7.037, 8.088, -9.416], [0.002, 6.897, -9.036], [-4.357, 7.012, -8.803], [-0.102, 0.195, -8.534], [-4.593, 4.927, -6.981], [-4.666, 11.244, -6.783], [-0.03, 4.947, -6.933], [-2.23, 9.751, -7.028], [-7.101, 9.763, -7.04], [-2.282, 3.195, -7.048], [-2.32, 8.201, -4.639], [-6.959, 8.201, -4.639], [-2.32, 1.64, -4.639], [-4.639, 6.561, -4.639], [-9.278, 6.561, -4.639], [0.0, 6.561, -4.639], [-4.639, 4.92, -2.32], [-4.639, 11.481, -2.32], [0.0, 4.92, -2.32], [-2.32, 9.841, -2.32], [-6.959, 9.841, -2.32], [-2.32, 3.28, -2.32], [-2.32, 8.201, 0.0], [-6.959, 8.201, 0.0], [-2.32, 1.64, 0.0], [-4.639, 6.561, 0.0], [-9.278, 6.561, 0.0], [0.0, 6.561, 0.0], [-4.639, 4.92, 2.32], [-4.639, 11.481, 2.32], [0.0, 4.92, 2.32], [-2.32, 9.841, 2.32], [-6.959, 9.841, 2.32], [-2.32, 3.28, 2.32], [-2.32, 8.201, 4.639], [-6.959, 8.201, 4.639], [-2.32, 1.64, 4.639], [-4.639, 6.561, 4.639], [-9.278, 6.561, 4.639], [0.0, 6.561, 4.639], [-4.642, 4.955, 6.969], [-4.653, 11.482, 6.976], [0.01, 4.966, 7.004], [-2.308, 9.876, 6.92], [-6.98, 9.849, 6.957], [-2.312, 3.338, 6.908], [-2.333, 8.18, 9.181], [-2.287, 1.666, 9.2], [-7.0, 8.171, 9.252], [0.026, 6.605, 9.365], [-4.665, 13.082, 9.345], [-4.659, 6.518, 9.37], [-2.328, 3.573, 11.277], [-2.223, 10.027, 11.335], [2.178, 3.248, 11.576], [-4.739, 11.366, 11.638], [-4.625, 5.03, 11.735], [0.043, 5.077, 11.785], [-2.603, 7.948, 13.262], [-6.795, 7.526, 13.325], [-2.078, 1.753, 13.51], [-0.01, 7.083, 13.981], [-4.592, 12.771, 14.116], [-3.248, 8.458, 15.768], [-6.397, 7.706, 15.907], [-2.124, 2.886, 15.969], [-5.031, 9.028, 16.16], [-4.284, 12.005, 16.232], [-0.005, 7.079, 16.391], [-2.993, 6.683, 16.349], [-5.924, 6.031, 16.465], [-3.775, 3.496, 16.394], [-0.881, 4.13, 16.404], [2.937, 7.629, 16.462], [2.07, 4.751, 16.528], [-2.039, 9.592, 16.463], [-8.003, 8.256, 16.568], [1.624, 6.445, 17.121], [-5.349, 10.776, 17.469], [-2.764, 11.383, 17.475], [-1.532, 5.884, 17.448], [0.021, 0.38, 17.637], [-4.069, 5.426, 17.504], [-0.381, 8.86, 17.574], [0.842, 3.48, 17.635], [-5.538, 4.239, 18.702], [0.324, 5.42, 18.69], [-6.672, 9.439, 18.792], [-3.79, 9.917, 18.734], [3.193, 5.815, 18.802], [1.315, 8.068, 18.754], [-0.535, 2.226, 18.571], [-2.515, 4.54, 18.771], [-7.563, 6.488, 18.851], [-4.576, 6.966, 18.731], [-1.749, 7.654, 18.625], [-2.801, 6.316, 19.729], [-3.955, 3.231, 19.749], [-0.169, 7.245, 19.94], [-4.965, 8.487, 19.814], [-5.904, 5.939, 20.046], [-1.92, 9.326, 19.776], [1.864, 4.524, 19.796], [-8.177, 8.372, 19.874], [-4.258, 11.706, 19.629], [-0.699, 3.932, 19.808], [3.068, 7.635, 19.899], [-1.228, 5.744, 21.14], [-2.18, 2.94, 21.007], [1.688, 6.478, 21.164], [-3.411, 8.332, 21.199], [-4.064, 5.168, 21.063], [-0.498, 8.919, 21.315], [-5.599, 10.664, 21.013], [-6.43, 7.841, 21.142], [-2.679, 11.109, 21.046], [0.86, 3.466, 21.309], [0.031, 0.259, 21.172], [-4.764, 6.901, 22.238], [-5.607, 4.392, 22.269], [-1.84, 7.744, 22.66], [-6.597, 9.567, 22.479], [-7.403, 6.339, 22.266], [-4.079, 10.179, 22.433], [0.52, 5.348, 22.502], [-0.517, 2.087, 22.091], [3.339, 5.617, 22.488], [-2.503, 4.555, 22.526], [1.398, 8.504, 22.491], [-3.113, 6.316, 23.579], [-4.028, 3.586, 23.601], [-0.008, 7.1, 23.376], [-5.033, 8.622, 23.557], [-5.908, 5.923, 23.714], [-2.222, 9.611, 23.498], [1.94, 4.481, 23.739], [-8.06, 8.137, 23.384], [-4.112, 11.933, 23.676], [-0.74, 3.865, 23.434], [2.951, 7.55, 23.57], [-6.626, 7.804, 24.978], [-2.444, 11.45, 25.133], [-3.302, 8.3, 24.852], [0.755, 3.145, 24.872], [0.032, 0.681, 24.909], [-5.437, 10.558, 24.713], [-1.226, 5.73, 24.596], [-2.228, 2.966, 24.656], [1.547, 6.331, 24.708], [-4.374, 5.457, 25.186], [-0.61, 8.726, 24.687]]}, "structure_relaxed_in_r2scan": {"lattice_angstrom": [[4.639, 6.561, 0.0], [-9.278, 6.561, 0.0], [4.495, -2.871, 42.342]], "species": ["N", "N", "N", "N", "N", "N", "N", "N", "N", "N", "N", "Mo", "Mo", "Mo", "Mo", "Mo", "Mo", "Mo", "Mo", "Mo", "Mo", "N", "N", "N", "N", "N", "N", "N", "N", "N", "N", "N", "Mo", "Cd", "Te", "Te", "Te", "Te", "Cd", "Cd", "Cd", "Te", "Te", "Te", "Cd", "Cd", "Cd", "Te", "Te", "Te", "Cd", "Cd", "Cd", "Te", "Te", "Te", "Cd", "Cd", "Cd", "Te", "Te", "Te", "Cd", "Cd", "Cd", "Te", "Te", "Te", "Cd", "Cd", "Cd", "Te", "Te", "Te", "Cd", "Cd", "Cd", "Te", "Te", "Te", "Cd", "Cd", "Cd", "Te", "Te", "Te", "Cd", "Cd", "Cd", "Cd", "Cd", "Cd", "Te", "Te", "Te", "Te", "Te", "Te", "Cd", "Cd", "Mo", "Mo", "Mo", "N", "N", "N", "N", "N", "N", "N", "N", "N", "N", "N", "Mo", "Mo", "Mo", "Mo", "Mo", "Mo", "Mo", "Mo", "N", "N", "N", "N", "N", "N", "N", "N", "N", "N", "N", "Mo", "Mo", "Mo", "Mo", "Mo", "Mo", "Mo", "Mo", "Mo", "Mo", "Mo", "N", "N", "N", "N", "N", "N", "N", "N", "N", "N", "N", "Mo", "Mo", "Mo", "Mo", "Mo", "Mo", "Mo", "Mo", "Mo", "Mo", "Mo", "N", "N", "N", "N", "N", "N", "N", "N", "N", "N", "N", "Mo", "Mo", "Mo", "Mo", "Mo", "Mo", "Mo", "Mo", "Mo", "Mo", "Mo"], "cartesian_positions_angstrom": [[0.004, 3.648, -16.36], [-1.945, 5.876, -16.277], [1.098, 6.441, -16.441], [-0.756, 0.171, -16.399], [-5.301, 5.108, -16.308], [-4.147, 7.945, -16.41], [-6.166, 10.387, -16.387], [-1.249, 8.643, -16.361], [-3.453, 11.049, -16.406], [-3.274, 2.651, -16.0], [-7.037, 7.466, -16.414], [-3.439, 4.788, -15.143], [1.61, 3.116, -15.051], [-1.261, 2.579, -14.99], [-8.623, 7.15, -14.885], [2.378, 6.506, -14.816], [-2.646, 7.964, -14.849], [-0.026, 8.721, -14.592], [-6.667, 4.624, -14.753], [-5.454, 7.496, -14.839], [-4.718, 10.623, -14.785], [-1.798, 4.276, -13.96], [-3.881, 6.536, -14.192], [1.148, 4.94, -14.053], [1.866, 7.942, -13.865], [-4.983, 3.808, -13.935], [-5.245, 12.153, -13.982], [-5.871, 9.102, -14.056], [-3.096, 9.65, -14.065], [-6.868, 6.224, -13.971], [0.308, 2.112, -13.703], [-1.067, 7.25, -13.738], [-0.535, 5.462, -13.477], [0.744, 2.621, -11.602], [-0.689, 4.88, -10.888], [-2.276, 8.475, -9.535], [-2.298, 1.732, -9.454], [-7.025, 8.102, -9.424], [0.016, 6.859, -8.99], [-4.414, 6.938, -8.835], [-0.144, 0.27, -8.618], [-4.635, 4.901, -6.963], [-4.671, 11.312, -6.847], [-0.044, 4.92, -6.908], [-2.281, 9.728, -7.045], [-7.082, 9.785, -7.036], [-2.312, 3.195, -7.042], [-2.32, 8.201, -4.639], [-6.959, 8.201, -4.639], [-2.32, 1.64, -4.639], [-4.639, 6.561, -4.639], [-9.278, 6.561, -4.639], [0.0, 6.561, -4.639], [-4.639, 4.92, -2.32], [-4.639, 11.481, -2.32], [0.0, 4.92, -2.32], [-2.32, 9.841, -2.32], [-6.959, 9.841, -2.32], [-2.32, 3.28, -2.32], [-2.32, 8.201, 0.0], [-6.959, 8.201, 0.0], [-2.32, 1.64, 0.0], [-4.639, 6.561, 0.0], [-9.278, 6.561, 0.0], [0.0, 6.561, 0.0], [-4.639, 4.92, 2.32], [-4.639, 11.481, 2.32], [0.0, 4.92, 2.32], [-2.32, 9.841, 2.32], [-6.959, 9.841, 2.32], [-2.32, 3.28, 2.32], [-2.32, 8.201, 4.639], [-6.959, 8.201, 4.639], [-2.32, 1.64, 4.639], [-4.639, 6.561, 4.639], [-9.278, 6.561, 4.639], [0.0, 6.561, 4.639], [-4.638, 4.946, 6.958], [-4.65, 11.478, 6.971], [0.02, 4.963, 6.995], [-2.308, 9.867, 6.934], [-6.974, 9.836, 6.972], [-2.306, 3.335, 6.915], [-2.324, 8.185, 9.193], [-2.265, 1.671, 9.204], [-6.982, 8.159, 9.261], [0.038, 6.616, 9.348], [-4.653, 13.073, 9.347], [-4.634, 6.503, 9.368], [-2.294, 3.584, 11.273], [-2.194, 10.007, 11.373], [2.177, 3.24, 11.586], [-4.727, 11.347, 11.632], [-4.597, 5.024, 11.729], [0.073, 5.102, 11.771], [-2.587, 7.959, 13.322], [-6.834, 7.53, 13.352], [-2.028, 1.796, 13.547], [0.027, 7.172, 13.939], [-4.663, 12.758, 14.112], [-3.321, 8.603, 15.806], [-6.46, 7.813, 15.948], [-2.14, 2.999, 16.014], [-5.146, 9.153, 16.176], [-4.348, 12.006, 16.252], [-0.059, 7.212, 16.375], [-3.058, 6.882, 16.419], [-5.984, 6.132, 16.518], [-3.837, 3.627, 16.401], [-0.857, 4.208, 16.452], [2.868, 7.759, 16.536], [2.042, 4.896, 16.54], [-2.071, 9.688, 16.469], [-8.069, 8.344, 16.583], [1.499, 6.618, 17.153], [-5.564, 10.795, 17.557], [-2.818, 11.541, 17.472], [-1.616, 5.971, 17.459], [0.011, 0.398, 17.627], [-4.057, 5.484, 17.484], [-0.385, 9.044, 17.574], [0.824, 3.629, 17.602], [-5.491, 4.334, 18.741], [0.27, 5.514, 18.712], [-6.767, 9.486, 18.86], [-3.729, 10.056, 18.662], [3.183, 5.956, 18.813], [1.215, 8.11, 18.785], [-0.476, 2.258, 18.64], [-2.512, 4.597, 18.771], [-7.57, 6.564, 18.898], [-4.599, 7.072, 18.779], [-1.706, 7.747, 18.618], [-2.753, 6.374, 19.741], [-3.955, 3.309, 19.762], [-0.241, 7.317, 20.035], [-4.902, 8.718, 19.622], [-5.911, 5.995, 20.109], [-1.874, 9.413, 19.77], [1.864, 4.652, 19.749], [-8.278, 8.405, 20.007], [-4.301, 11.81, 19.602], [-0.655, 3.994, 19.788], [3.049, 7.729, 20.016], [-1.278, 5.794, 21.203], [-2.145, 3.048, 21.043], [1.653, 6.543, 21.228], [-3.498, 8.433, 21.145], [-4.062, 5.264, 21.106], [-0.512, 9.018, 21.345], [-5.594, 10.744, 21.013], [-6.341, 7.87, 21.123], [-2.725, 11.21, 21.097], [0.879, 3.58, 21.312], [0.011, 0.347, 21.218], [-4.765, 6.936, 22.251], [-5.613, 4.45, 22.258], [-1.941, 7.863, 22.615], [-6.598, 9.652, 22.461], [-7.354, 6.413, 22.283], [-4.128, 10.256, 22.462], [0.468, 5.425, 22.59], [-0.515, 2.156, 22.144], [3.323, 5.623, 22.488], [-2.496, 4.583, 22.617], [1.43, 8.51, 22.459], [-3.06, 6.407, 23.639], [-4.041, 3.554, 23.591], [-0.116, 7.226, 23.369], [-5.07, 8.708, 23.597], [-5.884, 5.92, 23.74], [-2.258, 9.708, 23.499], [1.956, 4.578, 23.767], [-8.072, 8.195, 23.437], [-4.172, 11.992, 23.666], [-0.755, 3.925, 23.562], [2.971, 7.563, 23.554], [-6.595, 7.826, 24.981], [-2.446, 11.601, 25.21], [-3.352, 8.421, 24.819], [0.815, 3.157, 24.944], [0.069, 0.711, 24.96], [-5.447, 10.599, 24.795], [-1.182, 5.793, 24.635], [-2.316, 2.827, 24.676], [1.507, 6.515, 24.755], [-4.328, 5.508, 25.261], [-0.735, 8.798, 24.692]]}}, {"contact_face": "(111)", "contact_strains_percent": [4.6, -1.9], "area_angstrom2": 91.3, "formula": "Cd37Mo56N66Te38", "electron_barrier_eV": 0.41, "hole_barrier_eV": 0.83, "interface_energy_J_per_m2": 0.68, "rough_electron_barriers_at_the_semiconductors_upper_and_lower_faces_from_the_field_in_its_middle_eV": [0.03, 0.8], "k_mesh": [4, 2, 1], "largest_force_eV_per_angstrom": 0.127, "relaxation_settled": true, "thickest_mixed_layer_angstrom": 0.0, "contact_atoms": 122, "contact_atoms_over_3.6_angstrom_from_the_semiconductors": 99, "structure_from_the_learned_potential": {"lattice_angstrom": [[4.639, 6.561, 0.0], [-9.278, 6.561, 0.0], [-1.959, -2.1, 44.049]], "species": ["N", "N", "N", "N", "N", "N", "N", "N", "N", "N", "N", "Mo", "Mo", "Mo", "Mo", "Mo", "Mo", "Mo", "Mo", "N", "N", "N", "N", "N", "N", "N", "N", "N", "N", "N", "Mo", "Mo", "Mo", "Cd", "Cd", "Te", "Te", "Te", "Te", "Te", "Te", "Cd", "Cd", "Cd", "Cd", "Cd", "Cd", "Te", "Te", "Te", "Te", "Te", "Te", "Cd", "Cd", "Cd", "Te", "Te", "Te", "Cd", "Cd", "Cd", "Te", "Te", "Te", "Cd", "Cd", "Cd", "Te", "Te", "Te", "Cd", "Cd", "Cd", "Te", "Te", "Te", "Cd", "Cd", "Cd", "Te", "Te", "Te", "Cd", "Cd", "Cd", "Te", "Te", "Te", "Cd", "Cd", "Cd", "Cd", "Te", "Te", "Cd", "Cd", "Te", "Cd", "Cd", "Te", "Te", "Te", "Te", "Te", "Cd", "Cd", "Cd", "Mo", "Mo", "N", "Mo", "N", "N", "N", "N", "N", "N", "N", "N", "N", "N", "Mo", "Mo", "Mo", "Mo", "Mo", "Mo", "Mo", "Mo", "Mo", "N", "N", "N", "N", "N", "N", "N", "N", "N", "N", "N", "Mo", "Mo", "Mo", "Mo", "Mo", "Mo", "Mo", "Mo", "Mo", "Mo", "Mo", "N", "N", "N", "N", "N", "N", "N", "N", "N", "N", "N", "Mo", "Mo", "Mo", "Mo", "Mo", "Mo", "Mo", "Mo", "Mo", "Mo", "Mo", "N", "N", "N", "N", "N", "N", "N", "N", "N", "N", "N", "Mo", "Mo", "Mo", "Mo", "Mo", "Mo", "Mo", "Mo", "Mo", "Mo", "Mo"], "cartesian_positions_angstrom": [[0.76, 2.288, -18.896], [-5.745, 7.7, -18.783], [-0.041, 8.196, -18.853], [-3.03, 9.501, -18.856], [-6.064, 10.752, -18.768], [2.76, 6.942, -18.75], [-4.984, 4.554, -18.666], [0.226, 5.082, -18.752], [-3.448, 12.346, -18.535], [-2.311, 3.61, -18.768], [-2.76, 6.428, -18.676], [-0.803, 6.672, -17.787], [-6.096, 6.025, -17.58], [-0.418, 3.411, -17.532], [-3.893, 7.93, -17.596], [-0.038, 0.773, -17.596], [-4.214, 10.586, -17.459], [2.477, 5.432, -17.281], [-3.214, 4.718, -17.026], [-1.972, 8.054, -16.71], [-7.431, 7.427, -16.618], [1.011, 6.759, -16.55], [-1.529, 5.007, -16.539], [1.42, 3.846, -16.458], [-2.4, 10.942, -16.411], [-4.417, 6.179, -16.394], [-1.191, 1.966, -16.379], [-5.018, 9.151, -16.322], [-5.224, 12.184, -16.297], [-4.118, 3.25, -15.97], [-6.837, 8.959, -15.925], [-1.43, 9.523, -15.845], [1.686, 8.273, -15.82], [-4.791, 12.896, -14.09], [-4.455, 6.71, -14.107], [-2.147, 8.309, -13.586], [-7.061, 7.992, -13.445], [2.031, 7.649, -13.305], [-0.072, 5.022, -11.796], [-4.528, 5.007, -11.765], [-4.687, 11.44, -11.606], [-2.216, 3.316, -11.464], [-2.253, 10.047, -11.376], [2.141, 3.444, -11.301], [-0.036, 6.448, -9.387], [-4.57, 6.607, -9.391], [4.592, 6.59, -9.307], [-2.264, 8.24, -9.212], [2.255, 8.173, -9.209], [-6.958, 8.156, -9.195], [-4.627, 4.981, -7.014], [-4.644, 11.497, -6.974], [-0.009, 4.931, -6.969], [-2.299, 9.897, -6.91], [-6.964, 9.868, -6.924], [-2.333, 3.308, -6.932], [-2.32, 8.201, -4.639], [-6.959, 8.201, -4.639], [-2.32, 1.64, -4.639], [-4.639, 6.561, -4.639], [-9.278, 6.561, -4.639], [0.0, 6.561, -4.639], [-4.639, 4.92, -2.32], [-4.639, 11.481, -2.32], [0.0, 4.92, -2.32], [-2.32, 9.841, -2.32], [-6.959, 9.841, -2.32], [-2.32, 3.28, -2.32], [-2.32, 8.201, 0.0], [-6.959, 8.201, 0.0], [-2.32, 1.64, 0.0], [-4.639, 6.561, 0.0], [-9.278, 6.561, 0.0], [0.0, 6.561, 0.0], [-4.639, 4.92, 2.32], [-4.639, 11.481, 2.32], [0.0, 4.92, 2.32], [-2.32, 9.841, 2.32], [-6.959, 9.841, 2.32], [-2.32, 3.28, 2.32], [-2.32, 8.201, 4.639], [-6.959, 8.201, 4.639], [-2.32, 1.64, 4.639], [-4.639, 6.561, 4.639], [-9.278, 6.561, 4.639], [0.0, 6.561, 4.639], [-4.652, 4.874, 6.956], [-4.623, 11.64, 7.097], [0.049, 4.811, 6.878], [-2.388, 9.904, 6.904], [-6.808, 9.887, 6.886], [-2.334, 3.21, 7.001], [0.191, 6.927, 8.638], [-2.382, 8.011, 9.05], [-6.874, 8.178, 9.165], [-0.171, 0.323, 9.36], [-4.72, 6.297, 9.383], [-2.419, 1.979, 9.514], [-6.026, 9.659, 11.343], [-1.392, 9.049, 11.458], [-5.013, 12.231, 12.007], [-5.064, 5.002, 11.982], [-0.268, 6.611, 12.54], [0.61, 2.599, 12.732], [-3.909, 8.438, 12.751], [1.933, 4.976, 13.628], [-2.768, 5.736, 13.619], [-7.326, 5.709, 13.78], [0.522, 8.092, 14.775], [-0.261, 2.063, 15.206], [-2.211, 1.882, 15.404], [-4.172, 9.142, 15.282], [-0.455, 9.568, 15.572], [2.707, 5.356, 15.683], [-5.88, 6.001, 15.626], [-3.539, 10.831, 15.634], [-2.707, 4.975, 15.758], [-5.971, 8.952, 15.73], [-8.576, 7.184, 15.823], [-0.103, 6.595, 15.854], [-3.092, 7.759, 15.856], [0.35, 3.591, 15.939], [-3.279, 3.234, 16.805], [1.79, 6.927, 16.771], [-1.624, 10.781, 16.642], [-4.257, 6.146, 16.663], [-4.964, 12.109, 16.808], [-1.039, 4.929, 16.803], [2.227, 3.672, 16.934], [-6.739, 7.477, 16.923], [-1.305, 8.038, 16.84], [-7.555, 5.695, 18.073], [-4.042, 4.712, 18.178], [1.074, 5.29, 17.968], [0.565, 8.093, 18.13], [-1.826, 6.497, 18.162], [3.581, 6.899, 18.163], [-1.379, 3.321, 18.004], [-5.107, 10.514, 18.049], [-4.788, 7.528, 18.097], [-2.417, 9.402, 18.043], [1.428, 2.188, 18.276], [-2.262, 4.795, 19.204], [-3.089, 7.899, 19.373], [-5.978, 8.977, 19.07], [0.408, 3.796, 19.32], [-0.561, 9.676, 18.892], [-3.437, 10.56, 19.431], [2.808, 5.106, 19.142], [-0.053, 6.45, 19.387], [-5.68, 5.842, 18.866], [-8.576, 7.099, 19.447], [-2.216, 1.835, 18.962], [-3.269, 3.12, 20.52], [-3.552, 6.132, 20.508], [-6.592, 7.258, 20.268], [-0.489, 2.084, 20.381], [-1.147, 8.067, 20.309], [-4.406, 9.055, 20.662], [2.183, 3.607, 20.586], [-0.891, 4.872, 20.724], [-1.508, 10.896, 20.47], [-4.753, 11.962, 20.554], [1.922, 6.719, 20.416], [-1.83, 6.622, 21.779], [-2.445, 9.204, 21.521], [-5.441, 10.38, 22.043], [0.982, 5.183, 21.541], [-4.409, 4.6, 21.815], [-7.453, 5.729, 21.506], [3.634, 7.073, 21.738], [0.507, 7.853, 21.569], [-5.031, 7.154, 21.666], [1.337, 1.82, 21.593], [-1.528, 3.207, 21.905], [-2.568, 4.854, 22.799], [-3.284, 7.674, 22.888], [-6.185, 8.642, 22.899], [0.456, 3.421, 22.829], [-0.605, 9.432, 22.814], [-3.457, 10.641, 22.783], [2.696, 5.4, 22.854], [-0.098, 6.347, 22.975], [-5.81, 5.756, 22.978], [-8.572, 6.878, 22.993], [-2.472, 1.582, 22.954], [-1.41, 7.63, 24.225], [-1.901, 10.738, 24.305], [-4.82, 11.739, 24.113], [1.549, 6.548, 24.417], [-3.878, 5.871, 24.123], [-6.851, 7.231, 24.424], [-0.526, 1.841, 23.958], [-3.481, 3.208, 24.084], [-4.095, 9.165, 24.248], [2.2, 3.71, 24.178], [-0.974, 4.513, 24.117]]}, "structure_relaxed_in_r2scan": {"lattice_angstrom": [[4.639, 6.561, 0.0], [-9.278, 6.561, 0.0], [-2.065, -2.096, 44.045]], "species": ["N", "N", "N", "N", "N", "N", "N", "N", "N", "N", "N", "Mo", "Mo", "Mo", "Mo", "Mo", "Mo", "Mo", "Mo", "N", "N", "N", "N", "N", "N", "N", "N", "N", "N", "N", "Mo", "Mo", "Mo", "Cd", "Cd", "Te", "Te", "Te", "Te", "Te", "Te", "Cd", "Cd", "Cd", "Cd", "Cd", "Cd", "Te", "Te", "Te", "Te", "Te", "Te", "Cd", "Cd", "Cd", "Te", "Te", "Te", "Cd", "Cd", "Cd", "Te", "Te", "Te", "Cd", "Cd", "Cd", "Te", "Te", "Te", "Cd", "Cd", "Cd", "Te", "Te", "Te", "Cd", "Cd", "Cd", "Te", "Te", "Te", "Cd", "Cd", "Cd", "Te", "Te", "Te", "Cd", "Cd", "Cd", "Cd", "Te", "Te", "Cd", "Cd", "Te", "Cd", "Cd", "Te", "Te", "Te", "Te", "Te", "Cd", "Cd", "Cd", "Mo", "Mo", "N", "Mo", "N", "N", "N", "N", "N", "N", "N", "N", "N", "N", "Mo", "Mo", "Mo", "Mo", "Mo", "Mo", "Mo", "Mo", "Mo", "N", "N", "N", "N", "N", "N", "N", "N", "N", "N", "N", "Mo", "Mo", "Mo", "Mo", "Mo", "Mo", "Mo", "Mo", "Mo", "Mo", "Mo", "N", "N", "N", "N", "N", "N", "N", "N", "N", "N", "N", "Mo", "Mo", "Mo", "Mo", "Mo", "Mo", "Mo", "Mo", "Mo", "Mo", "Mo", "N", "N", "N", "N", "N", "N", "N", "N", "N", "N", "N", "Mo", "Mo", "Mo", "Mo", "Mo", "Mo", "Mo", "Mo", "Mo", "Mo", "Mo"], "cartesian_positions_angstrom": [[0.794, 2.334, -18.902], [-5.766, 7.739, -18.754], [-0.05, 8.198, -18.801], [-2.96, 9.504, -18.847], [-5.982, 10.787, -18.719], [2.81, 7.004, -18.826], [-4.93, 4.596, -18.692], [0.339, 5.122, -18.763], [-3.462, 12.38, -18.576], [-2.268, 3.592, -18.709], [-2.718, 6.457, -18.709], [-0.748, 6.704, -17.75], [-6.1, 6.039, -17.528], [-0.422, 3.43, -17.557], [-3.869, 7.985, -17.624], [-0.053, 0.814, -17.666], [-4.222, 10.581, -17.488], [2.372, 5.465, -17.298], [-3.197, 4.773, -17.081], [-1.929, 8.12, -16.733], [-7.451, 7.454, -16.587], [1.077, 6.856, -16.562], [-1.564, 5.066, -16.499], [1.442, 3.854, -16.461], [-2.398, 10.992, -16.38], [-4.464, 6.176, -16.396], [-1.21, 2.021, -16.43], [-4.972, 9.184, -16.33], [-5.364, 12.212, -16.331], [-4.112, 3.348, -15.916], [-6.81, 8.978, -15.942], [-1.403, 9.585, -15.85], [1.692, 8.391, -15.79], [-4.796, 12.93, -14.093], [-4.466, 6.773, -14.144], [-2.09, 8.267, -13.591], [-7.07, 7.983, -13.435], [2.084, 7.717, -13.287], [-0.049, 5.04, -11.788], [-4.533, 5.028, -11.767], [-4.682, 11.418, -11.627], [-2.212, 3.366, -11.438], [-2.24, 10.028, -11.418], [2.144, 3.429, -11.317], [-0.026, 6.461, -9.388], [-4.575, 6.609, -9.393], [4.593, 6.579, -9.341], [-2.265, 8.246, -9.221], [2.266, 8.181, -9.206], [-6.963, 8.157, -9.19], [-4.628, 4.978, -7.006], [-4.647, 11.501, -6.977], [-0.01, 4.934, -6.961], [-2.306, 9.891, -6.929], [-6.967, 9.868, -6.935], [-2.332, 3.307, -6.942], [-2.32, 8.201, -4.639], [-6.959, 8.201, -4.639], [-2.32, 1.64, -4.639], [-4.639, 6.561, -4.639], [-9.278, 6.561, -4.639], [0.0, 6.561, -4.639], [-4.639, 4.92, -2.32], [-4.639, 11.481, -2.32], [0.0, 4.92, -2.32], [-2.32, 9.841, -2.32], [-6.959, 9.841, -2.32], [-2.32, 3.28, -2.32], [-2.32, 8.201, 0.0], [-6.959, 8.201, 0.0], [-2.32, 1.64, 0.0], [-4.639, 6.561, 0.0], [-9.278, 6.561, 0.0], [0.0, 6.561, 0.0], [-4.639, 4.92, 2.32], [-4.639, 11.481, 2.32], [0.0, 4.92, 2.32], [-2.32, 9.841, 2.32], [-6.959, 9.841, 2.32], [-2.32, 3.28, 2.32], [-2.32, 8.201, 4.639], [-6.959, 8.201, 4.639], [-2.32, 1.64, 4.639], [-4.639, 6.561, 4.639], [-9.278, 6.561, 4.639], [0.0, 6.561, 4.639], [-4.656, 4.872, 6.955], [-4.624, 11.641, 7.093], [0.044, 4.814, 6.894], [-2.393, 9.9, 6.905], [-6.811, 9.882, 6.893], [-2.34, 3.204, 7.001], [0.174, 6.915, 8.68], [-2.401, 8.002, 9.042], [-6.876, 8.178, 9.174], [-0.166, 0.31, 9.378], [-4.737, 6.286, 9.404], [-2.416, 1.97, 9.51], [-6.019, 9.586, 11.42], [-1.462, 9.081, 11.449], [-4.979, 12.191, 11.979], [-5.0, 4.967, 11.974], [-0.248, 6.656, 12.526], [0.602, 2.661, 12.697], [-3.898, 8.38, 12.794], [1.967, 5.018, 13.634], [-2.718, 5.736, 13.738], [-7.279, 5.694, 13.75], [0.468, 8.092, 14.783], [-0.323, 2.076, 15.173], [-2.259, 1.943, 15.353], [-4.196, 9.163, 15.337], [-0.52, 9.578, 15.503], [2.711, 5.369, 15.71], [-5.872, 6.023, 15.589], [-3.539, 10.898, 15.526], [-2.717, 4.922, 15.845], [-5.994, 8.951, 15.737], [-8.649, 7.212, 15.838], [-0.153, 6.57, 15.867], [-3.123, 7.759, 15.85], [0.326, 3.537, 15.98], [-3.228, 3.159, 16.837], [1.707, 6.968, 16.736], [-1.604, 10.782, 16.528], [-4.275, 6.108, 16.656], [-4.938, 12.125, 16.72], [-0.995, 4.923, 16.861], [2.217, 3.652, 16.964], [-6.758, 7.469, 16.962], [-1.315, 7.991, 16.86], [-7.544, 5.699, 18.076], [-4.091, 4.669, 18.194], [1.049, 5.299, 18.0], [0.559, 8.115, 18.184], [-1.919, 6.55, 18.193], [3.542, 6.844, 18.08], [-1.389, 3.292, 18.084], [-5.121, 10.528, 18.011], [-4.779, 7.518, 18.07], [-2.478, 9.533, 17.99], [1.435, 2.192, 18.308], [-2.311, 4.779, 19.101], [-3.049, 7.964, 19.346], [-5.96, 8.965, 19.068], [0.409, 3.808, 19.352], [-0.661, 9.646, 18.84], [-3.49, 10.598, 19.439], [2.77, 5.059, 19.106], [-0.079, 6.446, 19.378], [-5.692, 5.858, 18.853], [-8.516, 7.072, 19.383], [-2.205, 1.699, 18.93], [-3.256, 3.133, 20.531], [-3.698, 6.194, 20.447], [-6.558, 7.247, 20.388], [-0.464, 2.063, 20.416], [-1.134, 8.147, 20.275], [-4.409, 9.078, 20.609], [2.16, 3.614, 20.579], [-0.947, 4.881, 20.677], [-1.543, 10.946, 20.429], [-4.811, 12.026, 20.548], [1.892, 6.71, 20.424], [-1.964, 6.628, 21.698], [-2.441, 9.232, 21.508], [-5.491, 10.422, 22.057], [0.91, 5.215, 21.527], [-4.448, 4.519, 21.849], [-7.552, 5.698, 21.409], [3.596, 7.089, 21.754], [0.484, 7.863, 21.512], [-4.815, 7.15, 21.841], [1.32, 1.799, 21.556], [-1.587, 3.217, 21.915], [-2.6, 4.98, 22.797], [-3.2, 7.835, 22.921], [-6.15, 8.696, 22.935], [0.386, 3.416, 22.792], [-0.651, 9.414, 22.82], [-3.513, 10.626, 22.808], [2.64, 5.412, 22.85], [-0.191, 6.463, 22.911], [-5.881, 5.765, 22.947], [-8.581, 6.909, 22.969], [-2.481, 1.584, 22.952], [-1.502, 7.533, 24.264], [-2.014, 10.818, 24.364], [-4.883, 11.789, 24.1], [1.466, 6.646, 24.428], [-4.025, 5.82, 24.027], [-6.899, 7.27, 24.428], [-0.571, 1.842, 23.903], [-3.537, 3.174, 24.159], [-4.158, 9.211, 24.318], [2.159, 3.764, 24.144], [-1.048, 4.511, 24.067]]}}, {"contact_face": "(100)", "contact_strains_percent": [1.8, -4.0], "area_angstrom2": 91.3, "formula": "Cd37Mo57N60Te39", "electron_barrier_eV": 0.49, "hole_barrier_eV": 0.76, "interface_energy_J_per_m2": 0.53, "rough_electron_barriers_at_the_semiconductors_upper_and_lower_faces_from_the_field_in_its_middle_eV": [0.58, 0.39], "k_mesh": [4, 2, 1], "largest_force_eV_per_angstrom": 0.232, "relaxation_settled": false, "thickest_mixed_layer_angstrom": 0.0, "contact_atoms": 117, "contact_atoms_over_3.6_angstrom_from_the_semiconductors": 89, "structure_from_the_learned_potential": {"lattice_angstrom": [[0.0, 6.561, 0.0], [-13.917, 0.0, 0.0], [-6.221, 1.753, 44.179]], "species": ["N", "N", "N", "Mo", "Mo", "Mo", "Mo", "N", "N", "N", "Mo", "Mo", "N", "N", "Mo", "Mo", "N", "Mo", "Mo", "N", "Mo", "Mo", "Mo", "N", "Mo", "Mo", "N", "Mo", "N", "N", "N", "N", "N", "Mo", "N", "N", "N", "Mo", "Te", "Te", "Te", "Cd", "Cd", "Te", "Te", "Cd", "Cd", "Cd", "Te", "Cd", "Te", "Te", "Te", "Cd", "Cd", "Te", "Te", "Te", "Cd", "Cd", "Cd", "Te", "Te", "Te", "Cd", "Cd", "Cd", "Te", "Te", "Te", "Cd", "Cd", "Cd", "Te", "Te", "Te", "Cd", "Cd", "Cd", "Te", "Te", "Te", "Cd", "Cd", "Cd", "Te", "Te", "Te", "Cd", "Cd", "Cd", "Te", "Te", "Te", "Cd", "Cd", "Cd", "Cd", "Cd", "Te", "Te", "Te", "Cd", "Te", "Cd", "Cd", "Cd", "Te", "Te", "Cd", "Cd", "Te", "Te", "Te", "N", "N", "N", "N", "Mo", "Mo", "N", "Mo", "Mo", "N", "Mo", "Mo", "N", "N", "N", "Mo", "N", "Mo", "Mo", "Mo", "Mo", "Mo", "Mo", "Mo", "Mo", "Mo", "Mo", "Mo", "Mo", "N", "N", "N", "N", "N", "N", "N", "N", "N", "N", "N", "N", "N", "N", "N", "N", "N", "N", "N", "N", "Mo", "Mo", "Mo", "Mo", "Mo", "Mo", "Mo", "Mo", "Mo", "Mo", "N", "N", "N", "N", "N", "N", "N", "N", "N", "N", "Mo", "Mo", "Mo", "Mo", "Mo", "Mo", "Mo", "Mo", "Mo", "Mo"], "cartesian_positions_angstrom": [[-2.64, 5.862, -18.753], [-1.228, 3.33, -18.688], [-9.344, 5.702, -18.55], [-4.665, 6.229, -18.482], [-11.344, 6.296, -18.533], [-3.337, 3.837, -18.636], [-1.954, 1.376, -18.573], [-5.385, 4.346, -18.411], [-4.066, 1.78, -18.718], [-0.056, 0.499, -18.646], [-6.072, 2.454, -18.673], [-8.66, 1.173, -18.715], [-10.647, 1.724, -18.985], [-11.934, 4.206, -18.683], [-12.594, 2.093, -18.484], [-7.403, 4.862, -18.297], [-6.7, 0.35, -18.558], [-9.839, 3.636, -18.501], [0.126, 4.961, -18.716], [-7.973, 2.918, -17.894], [-2.646, 5.788, -16.753], [-13.172, 0.152, -16.702], [-0.982, 2.974, -16.661], [-1.654, 0.987, -16.573], [-3.564, 1.922, -16.628], [-6.588, 0.288, -16.469], [-11.272, 6.195, -16.487], [-9.22, 5.43, -16.487], [-5.893, 2.289, -16.62], [-4.487, 6.512, -16.366], [-3.016, 3.861, -16.516], [-12.934, 2.222, -16.485], [-8.721, 0.949, -16.552], [-10.849, 1.73, -16.516], [-0.346, 4.996, -16.669], [-7.157, 4.981, -16.028], [-9.845, 3.503, -16.307], [-7.731, 3.147, -15.953], [-2.131, 2.251, -14.012], [-6.986, 1.506, -13.798], [-11.402, 1.467, -13.756], [-9.172, 6.237, -13.623], [-0.105, 0.418, -13.465], [-4.691, 5.198, -11.891], [-0.025, 4.954, -11.55], [-11.61, 3.345, -11.554], [-6.645, 3.292, -11.446], [-2.531, 3.515, -11.465], [-9.169, 4.7, -11.341], [-4.625, 6.44, -9.381], [-2.359, 1.657, -9.331], [-11.614, 1.641, -9.276], [-6.902, 1.595, -9.224], [-0.022, 0.039, -9.211], [-9.27, 0.046, -9.211], [-0.025, 4.906, -6.951], [-9.269, 4.91, -6.936], [-4.619, 4.932, -6.975], [-11.601, 3.295, -6.948], [-6.926, 3.292, -6.945], [-2.341, 3.246, -6.972], [-11.598, 1.64, -4.639], [-6.959, 1.64, -4.639], [-2.32, 1.64, -4.639], [-9.278, 0.0, -4.639], [-4.639, 0.0, -4.639], [0.0, 0.0, -4.639], [-9.278, 4.92, -2.32], [-4.639, 4.92, -2.32], [0.0, 4.92, -2.32], [-6.959, 3.28, -2.32], [-2.32, 3.28, -2.32], [-11.598, 3.28, -2.32], [-6.959, 1.64, 0.0], [-2.32, 1.64, 0.0], [-11.598, 1.64, 0.0], [-4.639, 0.0, 0.0], [0.0, 0.0, 0.0], [-9.278, 0.0, 0.0], [-4.639, 4.92, 2.32], [0.0, 4.92, 2.32], [-9.278, 4.92, 2.32], [-2.32, 3.28, 2.32], [-11.598, 3.28, 2.32], [-6.959, 3.28, 2.32], [-2.32, 1.64, 4.639], [-11.598, 1.64, 4.639], [-6.959, 1.64, 4.639], [0.0, 0.0, 4.639], [-9.278, 0.0, 4.639], [-4.639, 0.0, 4.639], [-0.036, 4.942, 6.995], [-9.276, 4.883, 6.899], [-4.595, 4.943, 6.99], [-11.639, 3.305, 6.932], [-6.901, 3.314, 6.921], [-2.323, 3.237, 6.989], [-9.272, 0.052, 9.131], [-0.04, 0.024, 9.321], [-6.886, 1.58, 9.17], [-11.623, 1.635, 9.242], [-2.347, 1.682, 9.381], [-4.586, 6.447, 9.41], [-9.176, 4.714, 11.265], [-2.518, 3.464, 11.59], [-6.636, 3.331, 11.343], [-11.653, 3.405, 11.458], [-0.053, 4.967, 11.681], [-4.671, 5.186, 11.923], [0.028, 0.191, 13.852], [-9.072, 6.734, 13.091], [-11.394, 1.583, 13.644], [-6.805, 1.589, 13.673], [-2.1, 2.106, 14.14], [-6.965, 4.758, 16.056], [-4.379, 6.268, 16.35], [-9.757, 3.466, 16.156], [-5.556, 2.226, 16.314], [-7.595, 2.686, 16.211], [-6.437, 0.255, 16.269], [-8.561, 0.868, 16.21], [-4.792, 4.273, 16.397], [-9.063, 5.469, 16.287], [-11.103, 6.05, 16.349], [-10.788, 1.685, 16.412], [-3.503, 1.669, 16.626], [-2.907, 3.731, 16.593], [-12.81, 2.136, 16.564], [-1.652, 0.918, 16.831], [-1.073, 3.003, 16.782], [-0.007, 4.802, 16.657], [-11.848, 4.088, 16.664], [-13.769, 0.294, 16.826], [-7.054, 4.627, 18.133], [-5.905, 2.179, 18.336], [-4.732, 6.093, 18.366], [-8.142, 0.674, 18.269], [-9.413, 3.469, 18.208], [-10.688, 5.894, 18.391], [-3.332, 3.609, 18.599], [-12.356, 2.024, 18.639], [-1.867, 1.105, 18.892], [-0.734, 4.915, 18.682], [-11.48, 3.967, 18.615], [-0.374, 2.753, 18.742], [-2.613, 5.653, 18.868], [-12.754, -0.111, 18.539], [-3.93, 1.558, 18.893], [-10.113, 1.443, 18.502], [-7.684, 2.804, 19.216], [-8.825, 5.336, 19.16], [-6.389, 0.328, 19.321], [-5.28, 4.236, 19.275], [0.013, 4.795, 20.558], [-12.335, 2.138, 20.816], [-11.32, 6.248, 21.546], [-3.107, 3.756, 20.95], [-0.91, 0.924, 20.865], [-7.277, 4.851, 21.361], [-5.714, 2.231, 21.499], [-4.254, 6.231, 21.19], [-9.903, 3.346, 20.887], [-8.463, 0.802, 21.226], [-3.608, 1.656, 21.127], [-2.204, 5.777, 20.944], [-1.233, 3.026, 20.601], [-6.329, 0.2, 21.438], [-5.221, 4.351, 21.365], [-10.496, 1.317, 20.525], [-9.37, 5.446, 21.12], [-7.968, 2.834, 21.357], [-12.982, 0.181, 20.462], [-11.802, 4.216, 20.895], [-0.707, 3.026, 22.55], [-13.556, 0.234, 23.67], [-12.184, 4.267, 22.974], [-3.497, 1.454, 23.314], [-2.216, 5.556, 23.304], [-8.056, 3.085, 23.474], [-6.952, 0.488, 23.534], [-5.035, 4.021, 23.522], [-10.989, 1.701, 23.582], [-9.366, 5.546, 23.389], [-4.371, 6.021, 23.316], [-2.697, 3.391, 23.106], [-1.489, 1.024, 22.849], [-6.9, 4.969, 23.366], [-5.492, 1.947, 23.612], [-11.365, 6.239, 23.611], [-10.045, 3.574, 23.002], [-8.911, 1.144, 23.228], [-0.28, 4.801, 23.536], [-12.967, 2.382, 23.547]]}, "structure_relaxed_in_r2scan": {"lattice_angstrom": [[0.0, 6.561, 0.0], [-13.917, 0.0, 0.0], [-6.195, 1.943, 44.185]], "species": ["N", "N", "N", "Mo", "Mo", "Mo", "Mo", "N", "N", "N", "Mo", "Mo", "N", "N", "Mo", "Mo", "N", "Mo", "Mo", "N", "Mo", "Mo", "Mo", "N", "Mo", "Mo", "N", "Mo", "N", "N", "N", "N", "N", "Mo", "N", "N", "N", "Mo", "Te", "Te", "Te", "Cd", "Cd", "Te", "Te", "Cd", "Cd", "Cd", "Te", "Cd", "Te", "Te", "Te", "Cd", "Cd", "Te", "Te", "Te", "Cd", "Cd", "Cd", "Te", "Te", "Te", "Cd", "Cd", "Cd", "Te", "Te", "Te", "Cd", "Cd", "Cd", "Te", "Te", "Te", "Cd", "Cd", "Cd", "Te", "Te", "Te", "Cd", "Cd", "Cd", "Te", "Te", "Te", "Cd", "Cd", "Cd", "Te", "Te", "Te", "Cd", "Cd", "Cd", "Cd", "Cd", "Te", "Te", "Te", "Cd", "Te", "Cd", "Cd", "Cd", "Te", "Te", "Cd", "Cd", "Te", "Te", "Te", "N", "N", "N", "N", "Mo", "Mo", "N", "Mo", "Mo", "N", "Mo", "Mo", "N", "N", "N", "Mo", "N", "Mo", "Mo", "Mo", "Mo", "Mo", "Mo", "Mo", "Mo", "Mo", "Mo", "Mo", "Mo", "N", "N", "N", "N", "N", "N", "N", "N", "N", "N", "N", "N", "N", "N", "N", "N", "N", "N", "N", "N", "Mo", "Mo", "Mo", "Mo", "Mo", "Mo", "Mo", "Mo", "Mo", "Mo", "N", "N", "N", "N", "N", "N", "N", "N", "N", "N", "Mo", "Mo", "Mo", "Mo", "Mo", "Mo", "Mo", "Mo", "Mo", "Mo"], "cartesian_positions_angstrom": [[-2.624, 5.747, -18.77], [-1.377, 3.231, -18.715], [-9.323, 5.421, -19.225], [-4.655, 6.062, -18.651], [-11.099, 6.218, -18.34], [-3.41, 3.758, -18.739], [-1.795, 1.229, -18.519], [-5.561, 4.267, -18.58], [-3.953, 1.657, -18.85], [-0.019, 0.342, -18.445], [-5.912, 2.288, -18.858], [-8.71, 0.785, -18.808], [-10.604, 1.721, -18.69], [-11.894, 4.197, -18.668], [-12.677, 2.093, -18.408], [-7.532, 4.907, -18.363], [-6.706, 0.277, -18.636], [-9.973, 3.677, -18.129], [0.098, 4.673, -18.554], [-8.167, 2.962, -18.771], [-2.707, 5.597, -16.783], [-13.18, 0.098, -16.572], [-1.061, 2.838, -16.628], [-1.72, 0.84, -16.485], [-3.584, 1.828, -16.733], [-6.53, 0.216, -16.549], [-11.253, 6.141, -16.371], [-9.199, 5.603, -16.376], [-5.815, 2.172, -16.849], [-4.474, 6.398, -16.496], [-3.124, 3.741, -16.588], [-13.054, 2.117, -16.374], [-8.642, 0.998, -16.672], [-10.998, 1.704, -16.442], [-0.441, 4.9, -16.629], [-7.169, 4.832, -16.274], [-9.886, 3.574, -16.174], [-7.781, 2.944, -16.574], [-2.254, 2.201, -13.969], [-6.977, 1.758, -14.042], [-11.526, 1.397, -13.68], [-9.058, 6.613, -13.438], [-0.282, 0.378, -13.38], [-4.66, 5.216, -11.874], [-0.026, 4.932, -11.484], [-11.592, 3.36, -11.611], [-6.612, 3.291, -11.504], [-2.518, 3.511, -11.439], [-9.136, 4.717, -11.453], [-4.627, 6.446, -9.362], [-2.353, 1.652, -9.3], [-11.575, 1.671, -9.285], [-6.912, 1.601, -9.27], [0.012, 0.074, -9.196], [-9.27, 0.01, -9.268], [-0.005, 4.914, -6.947], [-9.26, 4.924, -6.953], [-4.63, 4.921, -6.968], [-11.582, 3.296, -6.944], [-6.938, 3.272, -6.965], [-2.332, 3.263, -6.964], [-11.598, 1.64, -4.639], [-6.959, 1.64, -4.639], [-2.32, 1.64, -4.639], [-9.278, 0.0, -4.639], [-4.639, 0.0, -4.639], [0.0, 0.0, -4.639], [-9.278, 4.92, -2.32], [-4.639, 4.92, -2.32], [0.0, 4.92, -2.32], [-6.959, 3.28, -2.32], [-2.32, 3.28, -2.32], [-11.598, 3.28, -2.32], [-6.959, 1.64, 0.0], [-2.32, 1.64, 0.0], [-11.598, 1.64, 0.0], [-4.639, 0.0, 0.0], [0.0, 0.0, 0.0], [-9.278, 0.0, 0.0], [-4.639, 4.92, 2.32], [0.0, 4.92, 2.32], [-9.278, 4.92, 2.32], [-2.32, 3.28, 2.32], [-11.598, 3.28, 2.32], [-6.959, 3.28, 2.32], [-2.32, 1.64, 4.639], [-11.598, 1.64, 4.639], [-6.959, 1.64, 4.639], [0.0, 0.0, 4.639], [-9.278, 0.0, 4.639], [-4.639, 0.0, 4.639], [-0.033, 4.935, 6.981], [-9.273, 4.908, 6.918], [-4.604, 4.944, 6.991], [-11.623, 3.312, 6.936], [-6.916, 3.314, 6.93], [-2.331, 3.242, 6.992], [-9.268, 0.074, 9.182], [-0.044, 0.019, 9.312], [-6.885, 1.6, 9.185], [-11.631, 1.63, 9.226], [-2.349, 1.678, 9.372], [-4.598, 6.455, 9.418], [-9.184, 4.75, 11.292], [-2.499, 3.474, 11.587], [-6.668, 3.357, 11.364], [-11.619, 3.376, 11.457], [-0.031, 4.951, 11.653], [-4.665, 5.179, 11.926], [0.032, 0.11, 13.9], [-9.251, 6.411, 13.482], [-11.458, 1.596, 13.682], [-7.071, 1.62, 13.657], [-2.078, 2.033, 14.073], [-7.071, 4.794, 16.066], [-4.522, 6.271, 16.278], [-9.817, 3.511, 16.162], [-5.645, 2.244, 16.279], [-7.699, 2.72, 16.214], [-6.545, 0.32, 16.266], [-8.637, 0.902, 16.313], [-4.94, 4.333, 16.317], [-9.155, 5.528, 16.289], [-11.157, 6.048, 16.395], [-10.882, 1.731, 16.443], [-3.587, 1.6, 16.484], [-3.068, 3.675, 16.493], [-12.88, 2.09, 16.622], [-1.761, 0.832, 16.783], [-1.18, 2.956, 16.76], [-0.111, 4.792, 16.723], [-11.941, 4.061, 16.707], [-13.876, 0.254, 16.866], [-7.131, 4.619, 18.104], [-5.844, 2.176, 18.296], [-4.799, 6.152, 18.317], [-8.255, 0.67, 18.346], [-9.545, 3.521, 18.189], [-10.8, 5.951, 18.463], [-3.476, 3.583, 18.47], [-12.556, 2.079, 18.747], [-2.157, 1.142, 18.777], [-0.949, 4.858, 18.704], [-11.601, 4.007, 18.706], [-0.566, 2.731, 18.776], [-2.8, 5.613, 18.82], [-12.77, 0.058, 18.538], [-4.065, 1.766, 19.235], [-10.301, 1.534, 18.56], [-7.752, 2.755, 19.049], [-8.858, 5.362, 19.089], [-6.425, 0.403, 19.272], [-5.374, 4.276, 19.232], [-0.156, 4.803, 20.579], [-12.48, 2.138, 21.026], [-11.464, 6.19, 21.434], [-3.17, 3.707, 21.141], [-1.085, 0.968, 20.86], [-7.361, 4.862, 21.267], [-5.746, 2.295, 21.6], [-4.39, 6.239, 21.203], [-9.912, 3.302, 20.926], [-8.611, 0.818, 21.045], [-3.735, 1.664, 21.296], [-2.288, 5.792, 20.864], [-1.351, 3.008, 20.663], [-6.547, 0.328, 21.357], [-5.319, 4.372, 21.341], [-10.668, 1.305, 20.547], [-9.468, 5.404, 21.083], [-7.857, 2.805, 21.265], [-13.197, 0.206, 20.477], [-11.803, 4.232, 20.782], [-0.733, 3.033, 22.59], [-13.508, 0.221, 23.27], [-11.997, 4.219, 22.943], [-3.61, 1.569, 23.469], [-2.323, 5.564, 23.001], [-7.753, 3.039, 23.472], [-6.72, 0.506, 23.687], [-5.0, 4.169, 23.522], [-10.711, 1.7, 23.388], [-9.285, 5.592, 23.306], [-4.489, 6.174, 23.314], [-2.709, 3.437, 23.25], [-1.648, 0.995, 22.914], [-6.951, 5.019, 23.234], [-5.496, 2.149, 23.838], [-11.384, 6.301, 23.501], [-9.739, 3.528, 22.984], [-8.556, 1.122, 23.082], [-0.04, 4.787, 23.451], [-12.808, 2.323, 23.366]]}}], "notes_on_the_results": {"notes": ["the relaxation of cell 3 stopped before it had settled, so those values aren't a fully relaxed interface's", "at this strain the contact's ideal crystal is unstable, and distorts in the cell as it does in the bulk; the interface energy is rough, since a thin film needn't distort just as that bulk does, and each 0.03 eV an atom between them is worth about 0.3 J/m², or 53% of the interface energy", "at electron barriers under 0.12 eV the Fermi level is inside r²SCAN's own conduction band, whose electrons may hold the barrier up", "the search could add or remove atoms at the chemical potentials given, as if from a reservoir, and the interface energy includes what that gained; had the two crystals been their only source, with pure elements left over, the same cells would give 0.73 J/m², or less if those elements reacted in turn", "the learned potential has this contact's own cell up to 44% from r²SCAN's, so its choice of cells is less sure", "the calculated gap is 0.2 to 0.4 eV narrower than the measured one"]}, "run_times": ["structure search with the learned potential PET-MAD, 4 runs (179 to 197 atoms): 968 to 1,395 s each on 16 vCPUs (AMD EPYC, Intel Xeon).", "r²SCAN relaxation in our DFT code, 3 runs (188 to 197 atoms): 1,262 to 3,361 s each on 16 vCPUs (AMD EPYC, Intel Xeon).", "r²SCAN single point in our DFT code (188 atoms): 274 s on 60 vCPUs (AMD EPYC).", "r²SCAN single point in our DFT code, 2 runs (193 to 197 atoms): 210 to 424 s each on 60 vCPUs (Intel Xeon).", "r²SCAN single points of the bulk references in our DFT code (2 atoms): 6 s on 16 vCPUs (AMD EPYC).", "relaxation of the strained bulk contact with the learned potential PET-MAD, 3 runs (2 atoms): 18 to 24 s each on 4 vCPUs (Intel Xeon).", "relaxations of a shaken bulk supercell with the learned potential PET-MAD, 3 runs (80 to 88 atoms): 99 to 216 s each on 16 vCPUs (Intel Xeon).", "r²SCAN relaxation of a bulk supercell of the contact in our DFT code, 4 runs (80 to 88 atoms): 324 to 1,855 s each on 16 vCPUs (AMD EPYC, Intel Xeon).", "r²SCAN single point of a bulk supercell of the contact in our DFT code, 6 runs (80 to 88 atoms): 33 to 438 s each on 16 vCPUs (AMD EPYC, Intel Xeon)."]}